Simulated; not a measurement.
{"formula": "Pt5Zn", "space_group": "C2/m", "property": "optical response and colour of a metal", "method": {"name": "r²SCAN", "program": "dft", "known_error": "In our tests on 21 metals, its reflectance near 633 nm missed the measured one by 4 percentage points in the median, but by 19 to 28 in copper, TiN and AuAl₂, and in an earlier test by 38 in VN."}, "notes": ["The spectrum is that of independent particles, without local fields or spin–orbit coupling. The free electrons' damping isn't calculated, but taken as 0.1 eV. The transitions between bands are smeared by 0.1 eV, and their lifetimes, which would smooth peaks and dips, are left out.", "A reflectance is a flat surface's at normal incidence, and the colour is that of its mirror reflection in daylight. They and ε are means over polarisations. The film is free-standing and has that mean ε, and the sunlight is AM1.5G. The sphere is far smaller than the wavelength, and a value for a range is a mean over photon energy.", "The lowest plasmon is taken as the first energy at which ε₁ rises through zero with an ε₂ under 2, or under 5 if that zero is sharp."], "structure": {"cell": {"a": 12.07, "b": 2.774, "c": 5.524, "beta": 103.73}, "sites": [["Pt", "2a", 0, 0, 0], ["Pt", "4i", 0.3335, 0, 0.6678], ["Pt", "4i", 0.3407, 0, 0.176], ["Zn", "2c", 0, 0, 0.5]], "relaxed_in": "r²SCAN", "starting_structure": "a calculated one from the Alexandria database"}, "values": {"unscreened_plasma_energy_of_free_electrons_eV": 5.88, "least_unscreened_plasma_energy_over_polarisations_eV": 4.32, "polarisation_of_plasmon_and_onset": "in the direction in which the crystal conducts best", "lowest_plasmon_eV": null, "interband_onset_eV": null, "reflectance_percent": {"450 nm": 65, "550 nm": 70, "633 nm": 74, "650 nm": 74}, "permittivity_at_633_nm": {"ε1": -19, "ε2": 22}, "interband_ε2": {"0.5 eV": 134, "0.75 eV": 74, "1 eV": 56, "1.25 eV": 44, "1.5 eV": 32, "2 eV": 20, "3 eV": 11, "5 eV": 5.4}, "plasmonic_quality_−ε1/ε2_at_633_nm": 0.86, "colour_CIELAB": {"L*": 87, "a*": 1, "b*": 5, "C*": 5}, "sunlight_absorbed_by_an_opaque_piece_percent": 25, "daylight_through_a_10_nm_film_percent": 21, "width_of_hyperbolic_range_eV": 0.0, "absorption_of_a_small_sphere_in_water_um2_per_um3": {"400 to 700 nm": 14, "700 to 1350 nm": 2.6}, "mean_interband_ε2_from_800_to_2500_nm": 61}, "ground_state": {"method": "r²SCAN", "program": "dft", "energy_above_hull_meV_per_atom": 20, "magnetic_order": "none"}, "notes_on_the_results": {"notes": ["The free electrons' plasma energy is 5.88 eV (7.1 along b, 5.9 at 27° from c and 4.3 at 13° from a). The plasmon is given for light polarised in the direction in which the crystal conducts best. That polarisation's ε₁ first rises through zero at 5.57 eV, but with an ε₂ of 4.7 that is too damped to count as a plasmon. With such a loss a zero counts only if its width is under a fifth of its energy, and this one's width is 5.25 eV. That polarisation has no plasmon up to 24 eV.", "For light polarised in the direction in which the crystal conducts best, the ε₂ of the transitions between bands is already over 1 at 0.3 eV, the lowest energy that is looked at, so no onset is given.", "At 633 nm, depending on the polarisation, the reflectance runs from 70 to 77%, a contrast of 8 points by the unrounded values.", "The absorption of a small sphere of it in water has no strong, clear peak between 0.5 and 5 eV, but rises to 86 μm² per μm³ by 5 eV. The sphere's plasmon needs ε₁ near −3.5 and a small ε₂.", "From 5.58 eV to 6.15 eV, ε₁ is negative for one polarisation and positive for another, and that is the widest of several such stretches. But to count as hyperbolic it has to be larger in size than ε₂ in both, and no such range is 0.05 eV wide. Within that stretch it comes nearest at 5.79 eV, where ε is −0.20 + 5.0i nearly perpendicular to the bc plane and 0.19 + 4.7i along b.", "The remaining notes are on the crystal's structure and ground state.", "The crystal lies 20 meV per atom above another structure of this formula, one from Alexandria in space group Cmmm."]}, "run_times": {"this_property": ["r²SCAN single point with independent-particle optics (6 atoms, 756 k-points, 378-point k-mesh for the optics, 107 bands, k·p interpolation between the k-points): 3.3 min on 4 vCPUs (Intel Xeon)."]}}